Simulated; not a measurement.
{"formula": "W2MoSe2S4", "space_group": "P3m1", "property": "phonon spectrum", "method": {"name": "harmonic phonons by finite displacements in r²SCAN+rVV10", "program": "Our DFT code for the forces and phonopy 4.13 for the interpolation, with our own scripts for the force constants and sums", "known_error": "In our tests of r²SCAN, 11 of 136 crystals with a measured structure had an imaginary mode, and in 7 crystals whose lowest mode was at 20i to 73i cm⁻¹, VASP's lay within 9 cm⁻¹ of it."}, "notes": ["The force constants are from frozen waves at 8 distinct wavevectors, on a superlattice that is at least 11 Å across.", "The LO–TO splitting is from Born charges and ε∞ found by perturbation theory in our DFT code with r²SCAN.", "The zone's boundary is listed only where a wave doubles the cell.", "The dispersion's lines are in the reciprocal axes of the conventional cell, and run from Γ up to the wave that doubles the primitive cell. A point with * is interpolated, which is least sure for the lowest branches, and can make a real mode imaginary. At ζ = 0 the longitudinal modes have their shift for that direction.", "A negative frequency is an imaginary one.", "The values leave out spin–orbit coupling."], "caution": "Some of these results are doubtful; see the notes after them.", "values": {"has_imaginary_modes": true, "most_imaginary_frequency_cm-1": -10, "most_imaginary_at": "A", "highest_frequency_cm-1": 435, "optical_frequencies_at_gamma_cm-1": [4, 4, 21, 21, 33, 37, 172, 172, 247, 292, 292, 293, 293, 294, 294, 350, 350, 350, 350, 362, 420, 423, 432, 435], "frequencies_at_zone_boundary_cm-1": {"A": [-10, -10, 12, 12, 19, 21, 21, 22, 41, 172, 172, 247, 292, 292, 293, 293, 294, 294, 350, 350, 350, 350, 362, 420, 423, 433, 435], "M": [117, 128, 129, 140, 143, 148, 162, 172, 173, 191, 215, 235, 294, 310, 310, 317, 319, 335, 336, 339, 343, 365, 366, 367, 368, 405, 406], "L": [117, 128, 129, 141, 143, 148, 162, 172, 173, 191, 215, 235, 294, 310, 310, 317, 319, 335, 336, 339, 343, 365, 366, 367, 368, 405, 406]}, "dispersion_cm-1": {"(ζ, 0, 0)": {"ζ = 0": [0, 0, 0, 4, 4, 21, 21, 33, 37, 172, 172, 247, 292, 292, 293, 293, 294, 296, 350, 350, 350, 350, 362, 420, 423, 432, 435], "ζ = 1/4*": [75, 81, 82, 93, 97, 99, 137, 138, 140, 182, 209, 228, 298, 305, 306, 307, 332, 333, 336, 343, 344, 351, 352, 389, 391, 411, 414], "ζ = 1/2": [117, 128, 129, 140, 143, 148, 162, 172, 173, 191, 215, 235, 294, 310, 310, 317, 319, 335, 336, 339, 343, 365, 366, 367, 368, 405, 406]}, "(ζ, ζ, 0)": {"ζ = 0": [0, 0, 0, 4, 4, 21, 21, 33, 37, 172, 172, 247, 292, 292, 293, 293, 294, 296, 350, 350, 350, 350, 362, 420, 423, 432, 435], "ζ = 1/3": [129, 141, 141, 148, 150, 151, 174, 180, 181, 204, 217, 219, 286, 305, 320, 330, 331, 347, 348, 348, 349, 352, 354, 355, 356, 393, 394], "ζ = 1/2": [117, 128, 129, 140, 143, 148, 162, 172, 173, 191, 215, 235, 294, 310, 310, 317, 319, 335, 336, 339, 343, 365, 366, 367, 368, 405, 406]}, "(0, 0, ζ)": {"ζ = 0": [0, 0, 0, 4, 4, 21, 21, 33, 37, 172, 172, 247, 292, 292, 293, 293, 294, 294, 350, 350, 350, 350, 362, 420, 423, 433, 435], "ζ = 1/4*": [-8, -8, 10, 10, 10, 21, 21, 28, 40, 172, 172, 247, 292, 292, 293, 293, 294, 294, 350, 350, 350, 350, 362, 420, 423, 433, 435], "ζ = 1/2": [-10, -10, 12, 12, 19, 21, 21, 22, 41, 172, 172, 247, 292, 292, 293, 293, 294, 294, 350, 350, 350, 350, 362, 420, 423, 433, 435]}}, "density_of_states": {"bin_width_cm-1": 25, "percent_of_modes": [0, 2, 2, 3, 6, 12, 7, 3, 5, 2, 0, 5, 12, 17, 12, 3, 7, 0], "percent_imaginary": "<0.1"}, "mean_frequency_cm-1": null, "zero_point_energy_meV_per_atom": null, "vibrational_entropy_J_per_K_mol_atoms": null, "isochoric_heat_capacity_J_per_K_mol_atoms": null}, "structure": {"cell": {"a": 3.21, "c": 19.653}, "sites": [["W", "1a", 0, 0, 0], ["W", "1b", "1/3", "2/3", 0.3163], ["Mo", "1a", 0, 0, 0.6433], ["Se", "1b", "1/3", "2/3", 0.5572], ["Se", "1b", "1/3", "2/3", 0.7293], ["S", "1a", 0, 0, 0.2375], ["S", "1a", 0, 0, 0.3951], ["S", "1b", "1/3", "2/3", 0.0788], ["S", "1b", "1/3", "2/3", 0.9212]], "relaxed_in": "r²SCAN+rVV10", "starting_structure": "a calculated one from the Alexandria database"}, "ground_state": {"method": "r²SCAN+rVV10", "program": "our DFT code", "energy_above_hull_meV_per_atom": 20, "magnetic_order": "none"}, "notes_on_the_results": {"notes": ["There are imaginary modes at 1 of the 8 wavevectors that were calculated. The lowest calculated mode is 10i cm⁻¹ at A. It has 45% of its kinetic energy on W, 24% on Se, 16% on S and 15% on Mo, and moves the atoms mostly perpendicular to c. So the crystal would probably distort at 0 K, unless zero-point motion prevents it. Heat can make such a structure stable, which harmonic phonons can't show.", "The optical frequencies at Γ are without the shift of the longitudinal modes, which takes none above the highest.", "The sums over the modes don't count as values, since they need every mode to be real. With every imaginary mode taken as a real one of the same size, the sums over the zone give a mean frequency of 257 cm⁻¹, a zero-point energy of 47.8 meV per atom, and at 298 K an entropy of 24.5 and a heat capacity of 21.6 J/(K·mol of atoms). The lowest gap in the spectrum runs from 247 to 286 cm⁻¹.", "The remaining notes are on the crystal's structure and ground state.", "At its size, the gap in r²SCAN+rVV10 is typically 20 to 40% too narrow, by our tests, and can be under half the real one."]}, "run_times": {"this_property": ["Our DFT code, r²SCAN+rVV10 single point (9 atoms, 216 k-points): 35 s on 4 vCPUs (Intel Xeon).", "Our DFT code, r²SCAN+rVV10 single point, 106 runs: from 10 s (9 atoms, 216 k-points) to 4.2 min (54 atoms, 36 k-points) on 16 vCPUs, summing to 1.8 h.", "Our DFT code, r²SCAN DFPT permittivity and Born charges with their ground state (9 atoms, 200 k-points, further k-points of its own for the field's response): 23 s on 16 vCPUs (Intel Xeon).", "phonopy, phonon spectrum and thermal properties from given force constants (9 atoms): 3 s on 4 vCPUs (AMD EPYC).", "phonopy, phonon density of states from given force constants (9 atoms): 2 s on 4 vCPUs (AMD EPYC).", "phonopy, phonon dispersion from given force constants (9 atoms): 2 s on 4 vCPUs (AMD EPYC).", "Together these used 29 vCPU-hours."]}}